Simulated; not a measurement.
{"formula": "Sc3ZnAl3Si2", "space_group": "P-62m", "property": "plasma frequency and Fermi velocity", "method": {"name": "r²SCAN", "program": "The DFT code and BoltzTraP2 26.3.1", "known_error": "In our tests on 28 metals, its plasma frequencies missed the measured ones by 13% in the median and were mostly too high, most of all in the magnets Fe and FeSn, at 1.7 and 2.6 times the measured."}, "notes": ["BoltzTraP2 interpolated the bands from 126 irreducible k-points. The sums over the Fermi surface are at 300 K, without spin–orbit coupling. The plasma frequency is Drude's, unscreened. All electrons are taken to have one mean free path λ, which isn't calculated. Correlations that make electrons heavier are left out."], "structure": {"cell": {"a": 6.725, "c": 3.934}, "sites": [["Sc", "3f", 0.4036, 0, 0], ["Zn", "1a", 0, 0, 0], ["Al", "3g", 0.7504, 0, 0.5], ["Si", "2d", "1/3", "2/3", 0.5]], "relaxed_in": "r²SCAN", "starting_structure": "a calculated one from the Alexandria database"}, "values": {"plasma_frequency_eV": 3.38, "rms_fermi_velocity_1e5_m_per_s": 3.74, "resistivity_times_mean_free_path_1e-16_ohm_m2": 17.4, "lowest_plasma_frequency_eV": 2.8, "highest_plasma_frequency_eV": 3.64, "resistivity_times_mean_free_path_along_best_axis_1e-16_ohm_m2": 15.4, "resistivity_times_mean_free_path_along_worst_axis_1e-16_ohm_m2": 23.9}, "ground_state": {"method": "r²SCAN", "program": "dft", "energy_above_hull_meV_per_atom": 23, "magnetic_order": "none"}, "notes_on_the_results": {"notes": ["The plasma frequency is 3.64 eV in the ab plane and 2.80 along c, with a root mean square of 3.38. On their own k-mesh, these sums have 0.54 states per eV and atom at the Fermi level.", "The resistivity times λ is 15.4 × 10⁻¹⁶ Ω m² in the ab plane and 23.9 along c, with a harmonic mean of 17.4."]}, "run_times": {"this_property": ["r²SCAN single point with band energies, 2 runs (9 atoms, 360 k-points): 19 s (bands at 56 k-points) and 22 s (bands at 126 k-points) on 4 vCPUs (AMD EPYC).", "r²SCAN single point with band energies (9 atoms, 360 k-points, bands at 320 k-points): 10 s on 16 vCPUs (AMD EPYC).", "BoltzTraP2, band interpolation and Boltzmann transport, 2 runs (9 atoms, 4 bands): 3 s (56 irreducible k-points) and 4 s (126 irreducible k-points) on 4 vCPUs (Intel Xeon).", "Together these used 5.9 vCPU-minutes."]}}